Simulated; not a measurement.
{"formula": "NaBiCr2O8", "space_group": "I-4m2", "property": "refractive index and optical absorption", "method": {"name": "r²SCAN by independent particles, moved to HSE06's gap, without excitons, local fields, phonons or spin–orbit coupling", "program": "dft", "known_error": "In our tests on 54 crystals with direct gaps over 1.2 eV, it missed the refractive index measured below the gap by 3% on average, while Abbe numbers were about a quarter too high, and absorption near the edge was often only half the measured."}, "notes": ["If p, d or f levels of Bi form a band edge, spin–orbit coupling mixes them, which can brighten a weak or forbidden transition, though not one that parity forbids.", "The chromate ion also absorbs light below this gap, by an excitation within the ion, so the gap is no edge of absorption. The onsets and the Abbe number are then too high, and the index too low.", "The onsets share the error of HSE06's gap. We have no test on chromates, and in our tests on 35 oxides of other early transition metals with wide gaps, HSE06 lay 1.0 eV above the measured edge of absorption on average.", "Coordinates of k are in the reciprocal axes of the conventional cell.", "The remaining notes are on the crystal's structure and ground state.", "With spin–orbit coupling a gap in r²SCAN is usually too narrow, so it needn't be nearer the real one than the gap without."], "caution": "Some of these results are doubtful; see the notes after them.", "values": {"refractive_index_at_long_wavelengths": 2.23, "electronic_permittivity": 4.95, "refractive_index_at_589_nm": 2.34, "refractive_index_at_589_nm_by_polarisation": {"across c": 2.25, "along c": 2.51}, "birefringence_at_long_wavelengths": 0.213, "birefringence_at_589_nm": 0.253, "abbe_number": 14, "onset_of_direct_absorption_at_1_per_μm_eV": 3.84, "onset_above_band_gap_eV": 0.26, "onset_of_direct_absorption_at_10_per_μm_eV": 3.88, "direct_absorption_at_589_nm_per_μm": 0, "efficiency_of_an_ideal_solar_cell_0.5_μm_thick_by_direct_absorption_percent": 0.2}, "structure": {"cell": {"a": 7.255, "c": 6.282}, "sites": [["Na", "2a", 0, 0, 0], ["Bi", "2c", 0, 0.5, 0.25], ["Cr", "2b", 0, 0, 0.5], ["Cr", "2d", 0, 0.5, 0.75], ["O", "8i", 0.1821, 0, 0.6547], ["O", "8i", 0.3226, 0, 0.0868]], "relaxed_in": "r²SCAN", "starting_structure": "a calculated one, made by putting other elements into a structure from the Materials Project or the Crystallography Open Database and relaxing it with the learned potential PET-OMat"}, "ground_state": {"method": "r²SCAN", "program": "dft", "energy_above_hull_meV_per_atom": 0, "magnetic_order": "none"}, "notes_on_the_results": {"notes": ["Every transition is moved up by 1.05 eV, which makes the least direct gap 3.72 eV, as in HSE06. The band gap in HSE06 is 3.58 eV, and without phonons nothing is absorbed between the two.", "The transition across r²SCAN's least direct gap, at a point near k = (0.02, 0, 0.48), is forbidden or nearly so: its Kane energy 2|p|²/m is under 0.01 eV. The first transition at that point whose mean Kane energy is 1 eV or more lies 0.29 eV higher.", "The polarisations' onsets lie close together: their spread, from where one reaches 1 per μm to where all do, is 0.02 eV.", "Up to 11 eV, the mean ε₂, smoothed by 0.1 eV, has peaks of 8.0 at 4.6 eV, 7.0 at 6.2 eV and 6.1 at 8.8 eV.", "Spin–orbit coupling, which is left out, narrows the least direct gap by 0.14 eV, and may move the onsets by as much.", "The remaining notes are on the crystal's structure and ground state.", "Without spin–orbit coupling, a wide gap in r²SCAN of an oxide of Bi is typically within about 10% of the measured edge of absorption."]}, "run_times": {"this_property": ["HSE06 single point with band energies (12 atoms, 4×4×4 k-mesh, bands at 3 k-points): 31 s on 16 vCPUs (Intel Xeon).", "r²SCAN single point with independent-particle optics (12 atoms, 5×5×5 k-mesh, 97 bands, k·p interpolation between the k-points): 53 s on 4 vCPUs (Intel Xeon).", "r²SCAN single point with independent-particle optics (12 atoms, 5×5×5 k-mesh, 1 k-point for the optics, 30 empty bands): 18 s on 4 vCPUs (Intel Xeon).", "Together these used 13 vCPU-minutes."]}}